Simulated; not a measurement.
{"formula": "FeCoNiGa", "space_group": "F-43m", "property": "Bader charges", "method": {"name": "r²SCAN, with Bader's analysis of the density", "program": "our DFT code", "known_error": "In our tests on over 100 crystals, our DFT code's and VASP's mean charges of an element differed by 0.01 e in the median, and by about 0.3 e at most, in perchlorates, where our DFT code's match a calculation with all the electrons."}, "notes": ["A Bader charge is not an oxidation state: in a salt it's usually smaller, and in an alloy it also counts how the atoms share the space.", "Our own script averages the atoms' charges, and gives any maximum of the density on a bond between two like atoms of a non-metal or metalloid to those atoms.", "Electrons between the atoms, as in an electride, count as an atom's unless the density has a maximum there.", "The remaining notes are on the crystal's structure and ground state.", "r²SCAN puts the magnetic metals Cr, Fe and Co too low in energy beside many of their compounds, so one that has been made can seem unstable, most of all where that element is among its competing phases.", "r²SCAN can give a metal moments that are too large, or that the real one lacks, and can choose the wrong order."], "caution": "The crystal's structure or ground state is in some doubt; see the notes after the results.", "structure": {"cell": {"a": 5.727}, "sites": [["Fe", "4a", 0, 0, 0], ["Co", "4c", 0.25, 0.25, 0.25], ["Ni", "4d", 0.75, 0.75, 0.75], ["Ga", "4b", 0.5, 0.5, 0.5]], "relaxed_in": "r²SCAN", "starting_structure": "a calculated one from the Alexandria database"}, "values": {"mean_charges_e": {"Fe": 0.41, "Co": -0.19, "Ni": -0.41, "Ga": 0.19}, "mean_basin_volumes_Å3": {"Fe": 10.8, "Co": 11.9, "Ni": 12.2, "Ga": 12.0}}, "ground_state": {"method": "r²SCAN", "program": "our DFT code", "energy_above_hull_meV_per_atom": 54, "magnetic_order": "ferromagnetic"}, "notes_on_the_results": {"notes": ["The remaining notes are on the crystal's structure and ground state.", "The crystal's relaxation moved far from the starting structure.", "The crystal's relaxation began in space group I-4m2 with 4 atoms in the primitive cell, and ended within 0.03 Å of the higher symmetry of space group F-43m."]}, "run_times": {"this_property": ["Our DFT code, r²SCAN single point with Bader charges (4 atoms, 17×17×17 k-mesh, spin-polarised): 71 s on 4 vCPUs (AMD EPYC)."]}}